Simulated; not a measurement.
{"formula": "Y2Sc3PuS6", "space_group": "C2/m", "property": "magnetic ground state among collinear orders", "method": {"name": "r²SCAN", "program": "dft", "known_error": "On compounds of Ce, Yb and the actinides in our tests, it told rightly whether a magnet has a net moment or is an antiferromagnet in 29 of 41, and gave moments to 30 of 43 that have no magnetic order."}, "notes": ["The moments are spins alone, and a site's is that within a sphere whose radius is about 0.4 of its atom's shortest bond.", "A label such as Sc1 counts that element's sites, in the structure's order.", "The values with spin–orbit coupling rest on a further run, with no atom moved and the spins started along c. All the others leave it out. A small change in an actinide's spin doesn't show that the coupling matters little.", "A partly filled 5f shell has several states in r²SCAN, and a calculation can end in one that is up to 0.1 eV per atom above the lowest, with another gap and another ranking of the magnetic orders. In our tests, r²SCAN's volumes for metals with moments on plutonium ran from 6% too small to 10% too large.", "The moments on plutonium are the spins alone, without the orbital moment, which opposes the spin and is usually as large or larger. The real moments on plutonium, and their order, may be quite different, and in many such metals they vanish. With five 5f electrons plutonium's real moment is about 1 μB at most, and with six it is zero, so a larger spin here doesn't mean a larger real moment.", "The fillings of the 5f orbitals in these states weren't compared, so some of the difference between them may not be a coupling of the spins.", "DFT can miss strong correlation in the 5f bands of plutonium, so the real states at the Fermi level may be quite different.", "r²SCAN can give a metal moments that are too large, or that the real one lacks, and can choose the wrong order."], "caution": "Some of these results are doubtful; see the notes after them.", "structure": {"cell": {"a": 16.665, "b": 3.787, "c": 7.658, "beta": 103.9}, "sites": [["Y", "4i", 0.3366, 0, 0.1728], ["Sc", "2a", 0, 0, 0], ["Sc", "4i", 0.3349, 0, 0.6625], ["Pu", "2c", 0, 0, 0.5], ["S", "4i", 0.1648, 0, 0.0921], ["S", "4i", 0.1726, 0, 0.5756], ["S", "4i", 0.4955, 0, 0.7642]], "relaxed_in": "r²SCAN", "starting_structure": "a calculated one from the Alexandria database"}, "values": {"magnetic_order": "ferromagnetic", "kind_of_order_is_decided_in_this_method": true, "net_moment_μB_per_formula_unit": 5.52, "magnetisation_T": 0.27, "site_moments_μB": {"Sc1": -0.09, "Sc2": -0.05, "Pu": 4.96}, "spin_polarisation_at_fermi_level_percent": -8, "with_spin_orbit": {"sizes_of_spin_moments_μB": {"Pu": 4.74}, "net_spin_moment_μB_per_formula_unit": 5.33}, "without_it_on_the_same_k_points": {"sizes_of_spin_moments_μB": {"Pu": 4.96}, "net_spin_moment_μB_per_formula_unit": 5.51}, "list_of_orders": [{"order": "parallel spins", "energy_meV_per_magnetic_atom": 0}, {"order": "spins opposed in none of the Pu–Pu pairs at 3.79 Å, none at 7.66 Å and half at 8.55 Å", "energy_meV_per_magnetic_atom": 28}, {"order": "spins opposed in none of the Pu–Pu pairs at 3.79 Å, none at 7.66 Å and all at 8.55 Å", "energy_meV_per_magnetic_atom": 41}, {"order": "spins opposed in none of the Pu–Pu pairs at 3.79 Å, all at 7.66 Å and none at 8.55 Å", "energy_meV_per_magnetic_atom": 55}, {"order": "spins opposed in all of the Pu–Pu pairs at 3.79 Å, none at 7.66 Å and half at 8.55 Å", "energy_meV_per_magnetic_atom": 75}]}, "ground_state": {"method": "r²SCAN", "program": "dft", "energy_above_hull_meV_per_atom": 21}, "notes_on_the_results": {"notes": ["By their coarse meshes of k-points, the list's energies can be several meV off.", "The polarisation is averaged over about 0.1 eV, and is negative since it favours the minority spin.", "This is the lowest state found from seven collinear starts. The list's distances and energies, per Pu, are from rougher runs with fewer k-points, on the structure relaxed from parallel spins. With the two compared states relaxed and with the full k-points, the best other state of short period (spins opposed in none of the pairs at 3.79 Å, none at 7.66 Å and all at 8.55 Å) lies 26 meV per Pu higher. An order that turns over less often, as with two layers up and two down, or unevenly, as with one spin in four, lies closer to parallel spins, at +21 meV per Pu with the full k-points, but isn't counted as the best other state. The list leaves out further states, from +56 up."]}}